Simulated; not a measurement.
{"material": "amorphous SiO₂/largely crystalline HfO₂ with an oxide layer of 50% Cs and 50% Sc", "family": "dipole layers between amorphous silica and largely crystalline hafnia", "design": {"dopant": "Cs", "codopant": "Sc", "share": 50}, "added_cations_1e14_per_cm2": {"Cs": 3.63, "Sc": 3.63}, "method": "Learned potentials made this structure. NEP89 quenched the two films, and PET-MAD relaxed them, and then, with every mass set to 25 u, melted the middle of the stack at 5000 K, held it at 3200 K for 4.5 ps, cooled it to 1400 K in 9 ps and then to 100 K, and relaxed it. r²SCAN at 500 eV (PAW, Γ point, dipole correction) then relaxed it for up to 12 steps, towards 0.12 eV/Å. Atoms tagged 0 stayed where the potentials put them, and those tagged 2 moved as one body. The undoped stacks' and crystalline oxides' values were calculated beforehand in the DFT code, with the same PAW files. A threshold shift is the vacuum step of a blank, which is the same stack with a layer of HfO₂, less this stack's.", "check_against_measurements": "This method missed its check: for six elements, differences between mean shifts were 0.32 V off, where 0.25 was allowed and predicting no change gives 0.44. That supports a large change's direction, and not its size. The other quantities are unchecked. No measured shift was compared for Cs. Measured with Sc alone, in other stacks: −0.05 V for a whole film of its oxide, with fixed charge taken out (Adachi et al., ECS Transactions 11(4), 157, 2007).", "limits": "There is no silicon channel, gate metal or fixed charge, and the layer was put at the interface by hand. The potentials have no explicit long-range electrostatics. PET-MAD's energies favour large dipoles more than r²SCAN's do, so it probably exaggerates differences between layers. The slab's free faces can set its gap. The melt's height is fixed by an assumed volume for each oxide, which the added thickness mostly repeats.", "note": "This is one small glass. Its step scatters from glass to glass by 0.6 to 1.2 V, depending on the layer, so only the mean of many is a prediction. A state's shares are as the DFT code divides it among the atoms, and another division would give other shares.", "zero_of_the_shifts": "The blank only adds HfO₂ to HfO₂, which should shift nothing, yet its vacuum step lies 0.26 ± 0.05 V from that of the stack with no layer, for an unknown cause. So the zero of these shifts is unsure by about that much, and those from the blank were mostly more negative than the measured ones.", "threshold_shift_of_all_cells_V": {"mean": -1.004, "standard_error": 0.094, "cells": 127, "mean_from_the_stack_with_no_layer": -0.738}, "r2SCAN": {"vacuum_step_hafnia_less_silica_eV": -0.828, "slab_gap_eV": 3.894, "highest_filled_state_shares": {"O": 0.92, "Si": 0.05, "Hf": 0.0, "Cs": 0.02, "Sc": 0.0}, "lowest_empty_state_shares": {"O": 0.39, "Si": 0.0, "Hf": 0.6, "Cs": 0.0, "Sc": 0.0}, "threshold_shift_V": -0.673, "largest_force_left_eV_per_angstrom": 0.207, "dopants": {"Cs": {"effective_coordination_number": 7.06, "oxygen_bond_angstrom": 3.169, "share_of_its_oxygens_on_Si": 0.68, "share_of_its_oxygens_on_Hf": 0.39}, "Sc": {"effective_coordination_number": 4.6, "oxygen_bond_angstrom": 2.038, "share_of_its_oxygens_on_Si": 0.56, "share_of_its_oxygens_on_Hf": 0.5}}, "Si_O_Si_bridges": 43, "oxygens_on_one_Si": 11, "O_O_bonds": 0}, "structure_from_the_learned_potentials": {"cell_angstrom": [10.5, 10.5, 30.0], "elements": "O Si O O O O Si O O O Si O O O Si O O Si O Si O Si O O O Si O Si Si O Si Si O O O O Si O O O O O Si O O O O O Si Si Si Si O O O O O O O O Si O O Si Si Si O O Si O Si O O Hf O Hf Hf Hf Hf O Hf O Hf Hf O O Hf O Hf O Hf O Hf O O Hf O O O Hf O Hf O O O O O O O O O O Hf O O O O O O O O O O O Hf Hf Hf O Hf O O Hf O O O O Hf O Hf O Hf O O O Cs O Cs Cs O O O Sc Sc Cs O Sc Sc O O O", "tags": "0101000010011010010001010111010000100011110111101101010110111110100100111122112212211212121122221111122122211221212221111222122111121211122221211111111111111111", "positions_angstrom": [[2.121, 7.28, 5.458], [6.455, 8.62, 10.182], [10.264, 1.556, 8.193], [3.927, 6.641, 10.578], [2.691, 8.242, 7.948], [8.355, 8.876, 7.013], [4.831, 10.38, 6.342], [0.05, 10.174, 6.232], [8.525, 1.185, 11.185], [6.27, 8.581, 8.581], [0.687, 0.964, 6.97], [2.928, 8.522, 12.085], [1.548, 2.652, 10.003], [10.127, 7.461, 5.829], [2.582, 7.198, 11.226], [0.096, 8.623, 8.245], [5.405, 4.219, 6.608], [5.365, 5.949, 10.376], [1.073, 3.748, 7.798], [0.381, 2.865, 8.952], [3.674, 9.359, 5.764], [9.007, 2.697, 11.398], [3.021, 3.514, 5.935], [7.841, 9.271, 10.645], [0.8, 4.905, 5.474], [5.873, 10.375, 16.862], [5.441, 8.828, 16.817], [0.876, 2.524, 13.456], [0.868, 6.426, 6.042], [3.765, 5.33, 13.723], [1.425, 3.586, 6.223], [3.498, 0.993, 8.565], [4.831, 1.484, 5.868], [4.603, 10.494, 7.934], [5.171, 9.324, 10.885], [6.742, 6.724, 6.851], [9.913, 8.779, 6.783], [4.023, 2.496, 8.167], [3.391, 1.039, 10.208], [3.251, 3.535, 11.702], [7.211, 10.258, 13.0], [7.81, 3.679, 11.879], [6.857, 8.356, 7.095], [6.524, 7.051, 10.655], [1.926, 5.987, 12.066], [9.664, 3.321, 10.009], [5.672, 2.923, 13.438], [1.055, 6.288, 7.661], [2.684, 4.704, 12.732], [6.462, 4.137, 12.661], [1.317, 7.613, 8.551], [6.474, 9.366, 14.135], [0.813, 2.128, 5.82], [5.16, 8.639, 13.468], [2.126, 0.716, 7.712], [4.032, 0.354, 12.834], [1.473, 4.034, 13.554], [6.137, 9.443, 6.099], [9.713, 9.593, 12.567], [1.427, 7.462, 10.13], [4.312, 9.385, 12.267], [1.757, 1.604, 12.423], [0.871, 2.071, 14.988], [5.452, 5.758, 7.221], [8.449, 10.189, 11.88], [3.242, 7.932, 6.43], [4.287, 6.706, 6.615], [5.608, 4.769, 11.426], [4.372, 2.923, 6.624], [5.309, 5.519, 8.828], [2.57, 2.153, 11.119], [7.322, 8.286, 14.929], [7.589, 1.95, 20.12], [0.779, 5.409, 18.867], [2.607, 3.23, 22.521], [4.357, 4.644, 23.007], [7.9, 5.74, 18.906], [9.409, 3.073, 20.394], [4.357, 9.891, 23.02], [6.111, 5.756, 22.726], [6.075, 8.267, 20.387], [9.606, 3.226, 22.525], [0.857, 4.642, 23.007], [2.596, 8.03, 20.397], [0.897, 4.037, 20.544], [2.606, 0.504, 22.724], [9.713, 8.097, 20.403], [4.356, 8.517, 24.492], [0.928, 0.106, 19.029], [7.853, 3.269, 24.479], [2.033, 2.869, 16.643], [9.782, 6.724, 18.785], [9.608, 1.975, 24.108], [2.606, 8.478, 22.536], [4.353, 3.272, 24.477], [0.858, 9.89, 23.02], [0.957, 4.473, 17.058], [7.864, 7.143, 20.462], [2.25, 1.231, 20.001], [4.462, 5.648, 18.78], [9.653, 9.428, 18.782], [7.859, 4.642, 23.01], [0.856, 6.076, 24.537], [7.983, 9.623, 20.907], [4.357, 0.833, 24.537], [6.104, 3.232, 22.523], [6.104, 8.479, 22.537], [3.055, 3.755, 18.486], [7.855, 4.416, 20.911], [0.858, 0.832, 24.538], [0.86, 3.27, 24.477], [4.679, 0.811, 17.388], [2.607, 7.223, 24.116], [4.349, 4.469, 20.804], [7.862, 6.076, 24.54], [9.607, 0.499, 22.729], [6.109, 0.504, 22.726], [0.905, 6.916, 20.653], [9.369, 4.21, 18.81], [7.41, 0.357, 17.235], [0.824, 9.518, 20.875], [9.608, 5.754, 22.722], [9.605, 8.475, 22.535], [4.357, 6.077, 24.536], [6.096, 3.248, 20.433], [7.856, 9.889, 23.022], [6.107, 1.98, 24.107], [2.55, 6.46, 18.697], [2.848, 3.045, 20.351], [9.88, 1.386, 19.47], [3.724, 2.908, 15.458], [2.608, 1.98, 24.106], [6.11, 9.877, 19.194], [2.606, 5.756, 22.721], [7.897, 5.973, 16.961], [2.545, 9.302, 18.812], [8.047, 0.207, 19.186], [7.857, 0.831, 24.542], [9.608, 7.222, 24.116], [0.857, 8.517, 24.492], [6.109, 7.225, 24.118], [4.269, 9.507, 20.931], [7.852, 8.516, 24.493], [6.172, 4.381, 18.804], [2.815, 7.887, 15.825], [4.389, 7.037, 20.382], [9.818, 9.914, 15.438], [8.655, 3.369, 15.966], [4.812, 5.773, 16.63], [6.12, 6.978, 18.647], [6.662, 5.106, 13.947], [6.435, 7.138, 16.471], [4.634, 1.513, 14.258], [9.222, 6.675, 12.486], [4.637, 1.925, 20.267], [4.938, 4.567, 15.023], [4.13, 0.232, 19.279], [1.397, 1.194, 17.413], [5.904, 0.134, 15.127], [9.932, 2.715, 12.748]]}, "structure_after_r2SCAN": {"cell_angstrom": [10.5, 10.5, 30.0], "elements": "O Si O O O O Si O O O Si O O O Si O O Si O Si O Si O O O Si O Si Si O Si Si O O O O Si O O O O O Si O O O O O Si Si Si Si O O O O O O O O Si O O Si Si Si O O Si O Si O O Hf O Hf Hf Hf Hf O Hf O Hf Hf O O Hf O Hf O Hf O Hf O O Hf O O O Hf O Hf O O O O O O O O O O Hf O O O O O O O O O O O Hf Hf Hf O Hf O O Hf O O O O Hf O Hf O Hf O O O Cs O Cs Cs O O O Sc Sc Cs O Sc Sc O O O", "tags": "0101000010011010010001010111010000100011110111101101010110111110100100111122112212211212121122221111122122211221212221111222122111121211122221211111111111111111", "positions_angstrom": [[2.121, 7.28, 5.458], [6.531, 8.552, 10.147], [10.264, 1.556, 8.193], [3.99, 6.466, 10.68], [2.691, 8.242, 7.948], [8.355, 8.876, 7.013], [4.831, 10.38, 6.342], [0.05, 10.174, 6.232], [8.451, 1.161, 10.95], [6.27, 8.581, 8.581], [0.687, 0.964, 6.97], [3.089, 8.383, 12.147], [1.554, 2.512, 9.96], [10.127, 7.461, 5.829], [2.652, 7.106, 11.254], [0.096, 8.623, 8.245], [5.405, 4.219, 6.608], [5.441, 5.848, 10.396], [1.073, 3.748, 7.798], [0.381, 2.865, 8.952], [3.674, 9.359, 5.764], [9.085, 2.58, 11.346], [3.021, 3.514, 5.935], [7.996, 9.156, 10.369], [0.8, 4.905, 5.474], [6.549, 9.608, 16.708], [6.208, 8.076, 16.297], [1.003, 2.256, 13.324], [0.868, 6.426, 6.042], [3.726, 5.099, 13.714], [1.425, 3.586, 6.223], [3.498, 0.993, 8.565], [4.831, 1.484, 5.868], [4.603, 10.494, 7.934], [5.277, 9.27, 10.876], [6.742, 6.724, 6.851], [9.913, 8.779, 6.783], [4.023, 2.496, 8.167], [3.516, 1.01, 10.191], [3.275, 3.55, 11.547], [7.489, 9.97, 12.712], [8.056, 3.658, 11.996], [6.857, 8.356, 7.095], [6.582, 6.982, 10.626], [1.916, 5.93, 12.082], [9.714, 3.354, 10.017], [5.933, 2.723, 13.411], [1.055, 6.288, 7.661], [2.646, 4.588, 12.668], [6.624, 4.015, 12.652], [1.317, 7.613, 8.551], [6.939, 8.937, 13.842], [0.813, 2.128, 5.82], [5.513, 8.284, 13.293], [2.126, 0.716, 7.712], [4.279, 0.056, 13.061], [1.426, 3.822, 13.379], [6.137, 9.443, 6.099], [10.037, 9.641, 12.037], [1.533, 7.442, 10.126], [4.528, 9.163, 12.315], [2.012, 1.444, 12.346], [1.041, 1.71, 14.815], [5.452, 5.758, 7.221], [8.643, 10.119, 11.542], [3.242, 7.932, 6.43], [4.287, 6.706, 6.615], [5.801, 4.625, 11.377], [4.372, 2.923, 6.624], [5.309, 5.519, 8.828], [2.663, 2.116, 11.04], [7.919, 7.754, 14.274], [8.162, 1.282, 19.679], [1.361, 4.731, 18.533], [3.187, 2.473, 22.123], [4.937, 3.888, 22.609], [8.459, 5.112, 18.464], [9.969, 2.403, 20.001], [4.937, 9.135, 22.622], [6.692, 5.0, 22.328], [6.666, 7.602, 19.964], [10.186, 2.47, 22.127], [1.437, 3.885, 22.609], [3.16, 7.316, 20.02], [1.443, 3.333, 20.21], [3.187, -0.252, 22.326], [10.294, 7.373, 20.012], [4.936, 7.761, 24.094], [1.501, -0.609, 18.646], [8.433, 2.512, 24.081], [2.348, 2.264, 16.389], [10.356, 6.043, 18.392], [10.188, 1.219, 23.711], [3.186, 7.722, 22.139], [4.934, 2.516, 24.08], [1.438, 9.133, 22.622], [1.41, 3.962, 16.686], [8.456, 6.45, 20.079], [2.826, 0.52, 19.614], [5.069, 5.044, 18.472], [10.256, 8.721, 18.407], [8.439, 3.885, 22.612], [1.437, 5.32, 24.14], [8.463, 8.927, 20.484], [4.938, 0.076, 24.139], [6.684, 2.475, 22.125], [6.685, 7.723, 22.139], [3.383, 3.066, 18.145], [8.413, 3.721, 20.523], [1.438, 0.075, 24.14], [1.44, 2.514, 24.079], [5.242, 0.063, 16.982], [3.188, 6.466, 23.718], [4.92, 3.765, 20.402], [8.443, 5.319, 24.142], [10.187, -0.258, 22.331], [6.689, -0.252, 22.328], [1.46, 6.196, 20.3], [9.916, 3.535, 18.425], [8.091, -0.266, 16.906], [1.415, 8.788, 20.489], [10.188, 4.998, 22.324], [10.185, 7.719, 22.137], [4.937, 5.321, 24.138], [6.677, 2.575, 20.02], [8.436, 9.133, 22.624], [6.688, 1.223, 23.709], [3.129, 5.806, 18.406], [3.407, 2.335, 19.987], [10.483, 0.689, 19.138], [4.008, 2.381, 15.294], [3.188, 1.224, 23.708], [6.678, 9.175, 18.583], [3.186, 5.0, 22.324], [8.42, 5.382, 16.518], [3.132, 8.61, 18.439], [8.703, -0.46, 18.809], [8.438, 0.074, 24.144], [10.189, 6.466, 23.718], [1.438, 7.761, 24.094], [6.689, 6.468, 23.72], [4.911, 8.844, 20.51], [8.433, 7.76, 24.095], [6.74, 3.706, 18.382], [3.332, 7.551, 15.654], [4.97, 6.369, 20.092], [10.446, 9.375, 14.85], [8.796, 2.629, 15.686], [5.25, 5.235, 16.401], [6.68, 6.307, 18.346], [6.671, 5.03, 13.929], [7.024, 6.381, 15.653], [5.217, 1.052, 14.384], [9.433, 6.6, 11.854], [5.207, 1.268, 19.802], [4.952, 4.135, 14.841], [4.659, -0.432, 18.893], [1.9, 0.439, 17.006], [6.573, -0.382, 14.951], [10.052, 2.28, 12.616]]}, "run_times": ["melt and quench of 2 cells with the learned potential PET-MAD, 64 runs (160 atoms): 2,066 to 4,854 s each on 4 vCPUs (AMD EPYC, Intel Xeon).", "r²SCAN relaxation, 127 runs (160 atoms): 124 to 1,353 s each on 16 vCPUs (AMD EPYC, Intel Xeon).", "HSE06 single point, 4 runs (160 atoms): 469 to 1,361 s each on 16 vCPUs (AMD EPYC, Intel Xeon)."]}